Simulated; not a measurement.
{"formula": "LiTl3Ga2I6", "space_group": "C2/m", "property": "orbital make-up of the electronic states", "method": {"name": "r²SCAN+rVV10, with Löwdin's projections of the states", "program": "our DFT code", "known_error": "In our tests on 61 crystals, our DFT code and VASP agreed within 0.05 eV on a centre and 1 point on a share nine times in ten, but another choice of orbitals often changes a share by 10 to 60% of itself, and typically moves a centre by 0.1 eV, or by 0.3 for an early metal's d and 0.7 for a metal's p."}, "notes": ["Our DFT code projects the states on free atoms' orbitals, made orthogonal by Löwdin's method, and our own script averages over energy, so counts and shares are approximate.", "A shell's centre is the mean energy of the middle 80% of its filled states, over all its element's atoms, and its marks are the means around their 10% and 90% points. Its count includes its share of the bonds, so a formally empty shell has one too.", "Energies are from the valence-band top, and states are counted down to −17 eV. A shell may have gaps between its marks, so its centre is a mean and needn't be a level. Weight in a distant band can pull a mark far out, and the centre too.", "The shares of the highest filled and the lowest empty state are means over any states that are degenerate with them. Those within 0.3 eV can differ, since a flatter band nearby can outweigh that state.", "The rest of the states lies in shells that aren't named, such as most elements' outer s, or in no orbital, as between the atoms. Most metals' empty p shells aren't projected on, so their neighbours' counts and shares take in part of that weight.", "These states are calculated without spin–orbit coupling, which would split I 5p and Tl 6p.", "The remaining notes are on the crystal's structure and ground state.", "Without spin–orbit coupling, the gap in r²SCAN+rVV10 of a halide of Tl or Pb is typically about 10% too narrow.", "With spin–orbit coupling a gap in r²SCAN+rVV10 is usually too narrow, so it needn't be nearer the real one than the gap without."], "values": {"filled_shells": {"Tl 6s": {"electrons_per_atom": 2.0, "centre_eV": -4.55, "lower_mark_eV": -5.6, "upper_mark_eV": -1.0}, "Tl 6p": {"electrons_per_atom": 1.0, "centre_eV": null, "lower_mark_eV": null, "upper_mark_eV": -1.2}, "Ga 4s": {"electrons_per_atom": 1.9, "centre_eV": -3.48, "lower_mark_eV": -5.4, "upper_mark_eV": -0.3}, "Ga 4p": {"electrons_per_atom": 1.1, "centre_eV": null, "lower_mark_eV": null, "upper_mark_eV": -1.6}, "I 5p": {"electrons_per_atom": 5.3, "centre_eV": -2.12, "lower_mark_eV": -4.1, "upper_mark_eV": -0.9}}, "shares_within_0.3_eV_of_the_valence_band_top_percent": {"I 5p": 59, "Ga 4s": 28, "Tl 6s": 8, "Tl 6p": 4, "Ga 4p": 1, "the rest": 2}, "shares_within_0.3_eV_of_the_conduction_band_bottom_percent": {"Tl 6p": 53, "Ga 4p": 26, "I 5p": 6, "the rest": 15}, "shares_of_the_highest_filled_state_percent": {"I 5p": 58, "Ga 4s": 27, "Tl 6s": 10, "Tl 6p": 2, "the rest": 2}, "shares_of_the_lowest_empty_state_percent": {"Tl 6p": 53, "Ga 4p": 27, "I 5p": 3, "the rest": 16}}, "structure": {"cell": {"a": 8.098, "b": 13.799, "c": 8.292, "beta": 108.64}, "sites": [["Li", "2a", 0, 0, 0], ["Tl", "2d", 0, 0.5, 0.5], ["Tl", "4h", 0, 0.1752, 0.5], ["Ga", "4g", 0, 0.3354, 0], ["I", "4i", 0.2388, 0, 0.7651], ["I", "8j", 0.2273, 0.1573, 0.2149]], "relaxed_in": "r²SCAN+rVV10", "starting_structure": "a calculated one from the Alexandria database"}, "ground_state": {"method": "r²SCAN+rVV10", "program": "our DFT code", "energy_above_hull_meV_per_atom": 80, "magnetic_order": "none"}, "notes_on_the_results": {"notes": ["Part of Tl 6p lies far down, among the s bands, which pull its lower mark down to −12.4 eV, and can pull its centre too, which comes out at −3.92 eV, so neither is given as a value.", "Part of Ga 4p lies far down, among the s bands, which pull its lower mark down to −12.4 eV, and can pull its centre too, which comes out at −3.81 eV, so neither is given as a value."]}, "run_times": {"this_property": ["Our DFT code, r²SCAN+rVV10 single point with density of states (12 atoms, 4×4×4 k-mesh, 567-point k-mesh for the density of states): 1.8 min on 16 vCPUs (Intel Xeon)."]}}